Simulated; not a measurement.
{"formula": "AlMo4S8", "space_group": "F-43m", "property": "relaxed structure and formation energy", "method": {"name": "r²SCAN", "program": "dft", "known_error": "On compounds other than oxides and halides in our tests, it missed measured formation enthalpies by 0.06 eV per atom and volumes by 1.6% on average. Its competing phases and elements may have used any of our builds. Put on one zero, their energies agreed within 0.13 meV per atom in nine of ten, but about one magnetic run in fifty ended in another state."}, "notes": ["A learned potential took the relaxation's first steps, and DFT finished it. No distortion of lower symmetry was looked for, except any that an order of spins or orbitals brings, so the crystal may be unstable against one.", "The hull is built from a list of measured and predicted phases of these elements, in the same method. Most of those were relaxed by a learned potential and then loosely by DFT, which in a few left the potential's cell as it was.", "In our tests the cohesive energies of 22 transition metals missed by 0.4 eV per atom on average, and a compound carries its elements' errors in proportion.", "A label such as S1 counts that element's sites, in the structure's order.", "The formation energy is relative to fcc Al, bcc Mo and orthorhombic S₈.", "Our list of phases has no other structure of this formula, so none was compared.", "r²SCAN can choose the wrong magnetic order, or give one to a crystal that really has none."], "caution": "Some of these results are doubtful; see the notes after them.", "values": {"formation_energy_eV_per_atom": -1.0, "energy_above_hull_meV_per_atom": 0, "cohesive_energy_eV_per_atom": 4.83, "band_gap_eV": 0.32, "gap_is_direct": false, "least_direct_gap_eV": 0.43, "density_g_per_cm3": 4.73, "volume_Å3_per_atom": 18.03, "magnetic_order": "ferromagnetic", "kind_of_order_is_decided_in_this_method": false, "net_moment_μB_per_formula_unit": 1.0, "dimensions_of_bonding": 3, "is_polar": false, "nearest_neighbours_Å": {"Al–S": 2.27, "Mo–S": 2.34}, "neighbours": {"Al": "4 S at 2.27 Å [AlS₄ tetrahedron]", "Mo": "6 S (3 at 2.34 and 3 at 2.63 Å) and 3 Mo at 2.81 Å [MoS₆ octahedron, uneven bonds, angles 75 to 104°]", "S1": "1 Al at 2.27 Å and 3 Mo at 2.63 Å", "S2": "3 Mo at 2.34 Å"}, "lowest_mixture_of_other_formulas": [{"formula": "MoS2", "space_group": "P6_3/mmc", "share_of_atoms": 0.785, "formation_energy_eV_per_atom": -0.977, "structure_is_from": "the Materials Project"}, {"formula": "Al2S3", "space_group": "I4_1/amd", "share_of_atoms": 0.154, "formation_energy_eV_per_atom": -1.244, "structure_is_from": "the Materials Project"}, {"formula": "Mo3Al", "space_group": "Pm-3n", "share_of_atoms": 0.061, "formation_energy_eV_per_atom": -0.257, "structure_is_from": "the Materials Project"}], "energy_above_that_mixture_meV_per_atom": -26}, "measured": ["Measured at an unlisted temperature: a = 9.719 Å (François et al., Zeitschrift für Kristallographie 200, 47, 1992; COD 8104190). The relaxed volume is 2.1% larger. In the measured cell, the relaxed fractional coordinates put every atom within 0.03 Å of its measured place.", "Measured: volume 17.65 Å³/atom (diffraction)."], "structure": {"cell": {"a": 9.787}, "sites": [["Al", "4a", 0, 0, 0], ["Mo", "16e", 0.3984, 0.3984, 0.3984], ["S", "16e", 0.134, 0.134, 0.134], ["S", "16e", 0.6332, 0.6332, 0.6332]], "relaxed_in": "r²SCAN", "before_relaxation": {"source": "a measured one from the Crystallography Open Database", "space_group": "F-43m", "cell": {"a": 9.719}, "sites": [["Al", "4a", 0, 0, 0], ["Mo", "16e", 0.3972, 0.3972, 0.3972], ["S", "16e", 0.1337, 0.1337, 0.1337], ["S", "16e", 0.6345, 0.6345, 0.6345]]}}, "notes_on_the_results": {"notes": ["Through its 4 S, Al shares corners with 12 Mo. Through its 6 S, Mo shares edges with 6 Mo, and corners with 3 Al.", "The relaxed crystal is itself among the listed phases, one from the Materials Project, and the Materials Project or the COD lists a sample in its space group.", "The magnetic order is undecided, since the lowest states are too close to rank with confidence.", "A distortion to a lower symmetry strains the crystal by up to 1.2% and shifts atoms by up to 0.05 Å, which is averaged out in the structure that is given. Before that averaging, 3/4 of Mo has 6 S at 2.33 to 2.63 Å and 1/4 has 6 S (3 at 2.35 and 3 at 2.64 Å).", "The band gap is indirect, from X to Γ. Both edges of the gap belong to the minority spin. The least direct gap within one spin lies at a point near k = (0.8, 0.5, 0.2). Here k is in the reciprocal axes of the conventional cell.", "In r²SCAN, a gap as narrow as this crystal's is often half the real one, or less."]}, "run_times": {"relaxation_and_ground_state": ["r²SCAN single point, 15 runs (13 atoms): from 9 s (6×6×6 k-mesh, light settings) to 26 s (5×5×5 k-mesh, spin-polarised, light settings) on 4 vCPUs (AMD EPYC), summing to 4.0 min.", "r²SCAN single point, 12 runs (spin-polarised): from 7 s (13 atoms, 108 k-points, light settings) to 20 s (26 atoms, 108 k-points, light settings) on 16 vCPUs (AMD EPYC), summing to 2.5 min.", "r²SCAN relaxation, 2 runs (13 atoms, spin-polarised): 16 s (6×6×6 k-mesh, 5 steps) and 21 s (108 k-points, 9 steps) on 16 vCPUs (AMD EPYC).", "r²SCAN single point with band energies, 2 runs (13 atoms, 243 k-points, spin-polarised): 12 s (bands at 16 k-points) and 13 s (bands at 67 k-points) on 16 vCPUs (AMD EPYC).", "Together these used 73 vCPU-minutes."]}}